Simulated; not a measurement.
{"formula": "MgZn6Al2", "space_group": "Immm", "property": "orbital make-up of the electronic states", "method": {"name": "r²SCAN, with Löwdin's projections of the states", "program": "our DFT code", "known_error": "In our tests on 61 crystals, our DFT code and VASP agreed within 0.05 eV on a centre and 1 point on a share nine times in ten, but another choice of orbitals often changes a share by 10 to 60% of itself, and typically moves a centre by 0.1 eV, or by 0.3 for an early metal's d and 0.7 for a metal's p."}, "notes": ["Our DFT code projects the states on free atoms' orbitals, made orthogonal by Löwdin's method, and our own script averages over energy, so counts and shares are approximate.", "A shell's centre is the mean energy of the middle 80% of its filled states, over all its element's atoms, and its marks are the means around their 10% and 90% points. Its count includes its share of the bonds, so a formally empty shell has one too.", "In our tests against measurement (in arXiv:1505.05245 and arXiv:2007.11150), r²SCAN put the d states of Zn and Cd 1.6 to 3.2 eV too high.", "Energies are from the Fermi level, and states are counted down to −17 eV. A shell may have gaps between its marks, so its centre is a mean and needn't be a level. Weight in a distant band can pull a mark far out, and the centre too.", "Densities of states are of both spins, and are converged to about 5%, except beside narrow peaks and in dips. Those at the Fermi level are averaged over about 0.1 eV, so beside a steep edge they take in its tail."], "caution": "Some of these results are doubtful; see the notes after them.", "structure": {"cell": {"a": 3.039, "b": 7.281, "c": 12.83}, "sites": [["Mg", "2a", 0, 0, 0], ["Zn", "4h", 0, 0.1741, 0.5], ["Zn", "8l", 0, 0.3241, 0.3243], ["Al", "4j", 0.5, 0, 0.3545]], "relaxed_in": "r²SCAN", "starting_structure": "a calculated one from the Alexandria database"}, "values": {"filled_shells": {"Zn 3d": {"electrons_per_atom": 10.0, "centre_eV": -8.04, "lower_mark_eV": -8.6, "upper_mark_eV": -7.5}, "Al 3p": {"electrons_per_atom": 3.1, "centre_eV": -4.39, "lower_mark_eV": -8.7, "upper_mark_eV": -1.1}}, "states_at_the_fermi_level_per_eV_per_atom": 0.28, "mean_states_per_eV_per_atom_in_ranges_from_the_fermi_level": {"−1.5 to 0 eV": 0.25, "−0.3 to 0 eV": 0.28, "0 to 0.3 eV": 0.31, "0 to 1.5 eV": 0.32}, "shares_at_the_fermi_level_percent": {"Al 3p": 18, "Zn 3d": 2, "the rest": 79}, "states_at_the_fermi_level_per_eV_per_atom_of_its_element": {"Zn 3d": 0.009, "Al 3p": 0.23}}, "ground_state": {"method": "r²SCAN", "program": "our DFT code", "energy_above_hull_meV_per_atom": 73, "magnetic_order": "none"}, "notes_on_the_results": {"notes": ["Within 1.5 eV of the Fermi level the density of states, per eV and atom and averaged over about 0.1 eV, is highest (0.35) at +0.65 eV. Within 1.5 eV of the Fermi level it is lowest (0.22) at −0.65 eV.", "The rest of the states lies in shells that aren't named, such as most elements' outer s, or in no orbital, as between the atoms. At the Fermi level it is so large that the named shells are a poor description. Most metals' empty p shells aren't projected on, so their neighbours' counts and shares take in part of that weight.", "The remaining notes are on the crystal's structure and ground state.", "The crystal's relaxation began in space group C2/m with 9 atoms in the primitive cell, and ended within 0.03 Å of the higher symmetry of space group Immm."]}, "run_times": {"this_property": ["Our DFT code, r²SCAN single point with density of states (9 atoms, 12×12×12 k-mesh, 22×22×22 k-mesh for the density of states): 46 s on 16 vCPUs (AMD EPYC)."]}}